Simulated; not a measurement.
{"material": "amorphous SiO₂/largely crystalline HfO₂ with an oxide layer of 75% Sc and 25% Ga", "family": "dipole layers between amorphous silica and largely crystalline hafnia", "design": {"dopant": "Ga", "codopant": "Sc", "share": 75}, "added_cations_1e14_per_cm2": {"Ga": 1.81, "Sc": 5.44}, "method": "Learned potentials made this structure. NEP89 quenched the two films, and PET-MAD relaxed them, and then, with every mass set to 25 u, melted the middle of the stack at 5000 K, held it at 3200 K for 4.5 ps, cooled it to 1400 K in 9 ps and then to 100 K, and relaxed it. r²SCAN at 500 eV (PAW, Γ point, dipole correction) then relaxed it for up to 12 steps, towards 0.12 eV/Å. Atoms tagged 0 stayed where the potentials put them, and those tagged 2 moved as one body. The undoped stacks' and crystalline oxides' values were calculated beforehand in the DFT code, with the same PAW files. A threshold shift is the vacuum step of a blank, which is the same stack with a layer of HfO₂, less this stack's.", "check_against_measurements": "This method missed its check: for six elements, differences between mean shifts were 0.32 V off, where 0.25 was allowed and predicting no change gives 0.44. That supports a large change's direction, and not its size. The other quantities are unchecked. No measured shift was compared for Ga. Measured with Sc alone, in other stacks: −0.05 V for a whole film of its oxide, with fixed charge taken out (Adachi et al., ECS Transactions 11(4), 157, 2007).", "limits": "There is no silicon channel, gate metal or fixed charge, and the layer was put at the interface by hand. The potentials have no explicit long-range electrostatics. PET-MAD's energies favour large dipoles more than r²SCAN's do, so it probably exaggerates differences between layers. The slab's free faces can set its gap. The melt's height is fixed by an assumed volume for each oxide, which the added thickness mostly repeats.", "note": "This is one small glass. Its step scatters from glass to glass by 0.6 to 1.2 V, depending on the layer, so only the mean of many is a prediction. A state's shares are as the DFT code divides it among the atoms, and another division would give other shares.", "zero_of_the_shifts": "The blank only adds HfO₂ to HfO₂, which should shift nothing, yet its vacuum step lies 0.26 ± 0.05 V from that of the stack with no layer, for an unknown cause. So the zero of these shifts is unsure by about that much, and those from the blank were mostly more negative than the measured ones. This layer's mean shift is negative from the blank and positive from the stack with no layer, so the calculation doesn't show which way it moves a threshold.", "threshold_shift_of_all_cells_V": {"mean": -0.206, "standard_error": 0.065, "cells": 125, "mean_from_the_stack_with_no_layer": 0.062}, "r2SCAN": {"vacuum_step_hafnia_less_silica_eV": -0.137, "slab_gap_eV": 3.885, "highest_filled_state_shares": {"O": 0.95, "Si": 0.0, "Hf": 0.05, "Sc": 0.0, "Ga": 0.0}, "lowest_empty_state_shares": {"O": 0.47, "Si": 0.07, "Hf": 0.26, "Sc": 0.2, "Ga": 0.0}, "threshold_shift_V": -1.324, "largest_force_left_eV_per_angstrom": 0.103, "dopants": {"Ga": {"effective_coordination_number": 3.85, "oxygen_bond_angstrom": 1.822, "share_of_its_oxygens_on_Si": 0.0, "share_of_its_oxygens_on_Hf": 1.0}, "Sc": {"effective_coordination_number": 4.77, "oxygen_bond_angstrom": 2.053, "share_of_its_oxygens_on_Si": 0.38, "share_of_its_oxygens_on_Hf": 0.75}}, "Si_O_Si_bridges": 43, "oxygens_on_one_Si": 12, "O_O_bonds": 0}, "structure_from_the_learned_potentials": {"cell_angstrom": [10.5, 10.5, 29.0], "elements": "O Si O O O O O O O O O O O Si Si Si O O Si Si O O O O Si Si O Si Si O Si O Si O O O O Si O Si Si O O O Si O O O O O Si O O O O O O O Si O Si O Si O O Si Si Si Si O O O Hf O O Hf Hf O O O O O O O O O O O O Hf O O O Hf O Hf O O O O O O Hf O Hf O O Hf Hf Hf O O Hf O O O Hf Hf O O O O Hf O Hf Hf O Hf O Hf O Hf O O Hf Hf O O O Hf O O O Hf O O Sc O O O Sc O Ga Ga O O O Sc Sc O Sc O O Sc", "tags": "01100111000100001100110111110001100100111000001010010110000111100011001111121122222111212221111211212221112211212222112211212122112221122211121211111111111111111111", "positions_angstrom": [[9.02, 7.674, 6.27], [8.236, 8.132, 12.442], [4.042, 5.902, 12.675], [6.569, 7.898, 8.88], [5.704, 0.952, 7.922], [7.167, 7.433, 16.055], [8.93, 4.088, 12.606], [2.498, 1.654, 10.127], [7.184, 9.766, 6.332], [5.627, 4.313, 5.704], [6.888, 3.154, 7.589], [1.185, 3.404, 11.843], [9.786, 10.264, 6.23], [10.114, 6.482, 6.608], [3.222, 9.884, 6.55], [6.782, 3.162, 5.96], [9.756, 8.331, 12.991], [0.449, 5.682, 12.626], [4.653, 4.762, 6.97], [9.652, 3.538, 6.245], [5.492, 5.763, 10.45], [1.42, 7.175, 10.866], [3.261, 10.345, 8.102], [5.797, 2.22, 10.041], [7.672, 5.021, 13.167], [2.31, 7.993, 9.818], [1.71, 9.511, 9.903], [4.059, 7.28, 13.869], [9.175, 4.836, 8.867], [6.327, 1.685, 5.47], [5.993, 0.391, 6.398], [8.712, 0.074, 14.441], [4.04, 9.094, 11.671], [0.166, 2.249, 6.103], [3.303, 5.57, 6.545], [8.349, 8.178, 10.801], [5.41, 5.811, 7.936], [2.508, 6.942, 6.962], [4.725, 0.008, 11.282], [7.192, 0.29, 13.842], [7.672, 8.943, 9.553], [2.224, 7.022, 8.555], [3.272, 8.268, 6.47], [9.987, 6.098, 8.2], [8.67, 9.215, 6.761], [1.891, 0.118, 5.929], [7.036, 10.334, 10.072], [4.352, 3.371, 7.806], [7.261, 9.259, 12.978], [10.084, 5.055, 5.798], [0.534, 0.724, 6.632], [9.924, 4.485, 10.252], [1.067, 7.062, 6.251], [2.587, 9.302, 12.452], [6.268, 4.424, 12.552], [8.748, 9.251, 8.382], [8.274, 3.358, 5.389], [9.363, 3.619, 7.828], [5.638, 2.512, 8.395], [2.845, 1.57, 12.799], [6.131, 0.835, 10.975], [7.806, 6.575, 12.757], [10.31, 4.423, 11.803], [4.597, 10.316, 5.83], [0.81, 0.624, 8.262], [6.348, 6.304, 9.135], [2.596, 2.491, 11.531], [4.969, 4.937, 11.733], [2.168, 0.381, 9.152], [7.698, 5.417, 9.131], [3.841, 8.186, 10.336], [3.718, 3.766, 11.527], [0.586, 7.25, 18.415], [7.127, 9.423, 19.859], [8.557, 9.863, 17.364], [1.966, 0.873, 23.179], [2.049, 10.169, 19.417], [0.329, 3.255, 20.023], [3.715, 7.272, 23.61], [3.715, 10.079, 23.551], [7.214, 10.081, 23.559], [7.217, 2.022, 23.609], [3.716, 4.83, 23.556], [4.904, 7.352, 17.393], [7.281, 3.716, 20.01], [3.867, 8.897, 19.909], [8.956, 4.876, 21.603], [3.717, 8.72, 14.977], [8.965, 7.598, 21.795], [8.965, 0.876, 23.181], [5.464, 10.124, 21.597], [3.754, 1.402, 15.706], [0.648, 0.565, 18.326], [5.341, 0.052, 19.418], [0.234, 8.859, 19.838], [1.966, 6.124, 23.183], [5.774, 1.822, 18.548], [1.551, 3.564, 17.785], [8.955, 10.125, 21.597], [5.384, 10.051, 17.459], [7.214, 4.832, 23.564], [5.465, 4.876, 21.602], [5.467, 0.875, 23.183], [2.462, 6.423, 19.222], [5.569, 3.769, 18.935], [0.127, 5.662, 19.484], [3.716, 2.02, 23.609], [0.216, 3.461, 22.083], [10.309, 2.415, 18.242], [1.931, 4.503, 19.555], [1.963, 4.872, 21.6], [9.762, 2.018, 16.255], [3.718, 8.71, 22.08], [1.966, 2.345, 21.791], [5.466, 7.597, 21.797], [1.963, 10.121, 21.596], [8.138, 3.226, 15.909], [8.575, 5.175, 19.32], [0.214, 10.08, 23.549], [0.217, 7.272, 23.609], [8.778, 1.48, 19.144], [8.994, 7.1, 18.423], [0.216, 8.709, 22.079], [6.728, 5.583, 18.453], [7.216, 3.466, 22.086], [8.93, 10.105, 19.363], [7.217, 7.274, 23.611], [3.716, 3.461, 22.083], [2.236, 8.725, 17.884], [1.06, 7.827, 12.621], [0.218, 2.021, 23.608], [8.964, 6.126, 23.186], [5.468, 2.348, 21.797], [4.316, 4.755, 17.415], [5.945, 5.725, 16.582], [5.467, 6.125, 23.187], [8.966, 2.349, 21.795], [0.215, 4.83, 23.554], [4.839, 8.222, 12.766], [3.128, 0.252, 14.317], [3.773, 3.719, 19.936], [1.966, 7.595, 21.793], [2.349, 6.984, 13.99], [7.215, 8.714, 22.083], [1.547, 6.391, 16.741], [10.378, 8.338, 16.418], [1.847, 8.216, 15.904], [5.832, 10.353, 14.749], [2.412, 4.006, 14.691], [1.394, 10.103, 15.006], [2.541, 4.648, 16.478], [3.501, 0.898, 19.503], [8.58, 8.068, 16.928], [3.68, 7.602, 18.629], [6.79, 1.17, 12.42], [7.097, 1.854, 14.958], [7.704, 4.854, 14.79], [9.96, 0.012, 15.86], [2.303, 4.894, 13.116], [4.978, 6.506, 14.93], [5.568, 8.725, 16.002], [9.007, 4.038, 17.727], [6.394, 3.56, 16.821], [5.572, 1.378, 16.386]]}, "structure_after_r2SCAN": {"cell_angstrom": [10.5, 10.5, 29.0], "elements": "O Si O O O O O O O O O O O Si Si Si O O Si Si O O O O Si Si O Si Si O Si O Si O O O O Si O Si Si O O O Si O O O O O Si O O O O O O O Si O Si O Si O O Si Si Si Si O O O Hf O O Hf Hf O O O O O O O O O O O O Hf O O O Hf O Hf O O O O O O Hf O Hf O O Hf Hf Hf O O Hf O O O Hf Hf O O O O Hf O Hf Hf O Hf O Hf O Hf O O Hf Hf O O O Hf O O O Hf O O Sc O O O Sc O Ga Ga O O O Sc Sc O Sc O O Sc", "tags": "01100111000100001100110111110001100100111000001010010110000111100011001111121122222111212221111211212221112211212222112211212122112221122211121211111111111111111111", "positions_angstrom": [[9.02, 7.674, 6.27], [8.266, 8.129, 12.422], [4.113, 5.897, 12.63], [6.569, 7.898, 8.88], [5.704, 0.952, 7.922], [7.3, 7.431, 15.926], [8.967, 4.073, 12.607], [2.51, 1.648, 10.12], [7.184, 9.766, 6.332], [5.627, 4.313, 5.704], [6.888, 3.154, 7.589], [1.209, 3.421, 11.808], [9.786, 10.264, 6.23], [10.114, 6.482, 6.608], [3.222, 9.884, 6.55], [6.782, 3.162, 5.96], [9.795, 8.345, 12.928], [0.449, 5.716, 12.592], [4.653, 4.762, 6.97], [9.652, 3.538, 6.245], [5.508, 5.754, 10.434], [1.612, 7.146, 10.929], [3.261, 10.345, 8.102], [5.834, 2.237, 10.027], [7.708, 5.017, 13.144], [2.378, 7.999, 9.812], [1.708, 9.49, 9.879], [4.154, 7.271, 13.799], [9.175, 4.836, 8.867], [6.327, 1.685, 5.47], [5.993, 0.391, 6.398], [8.77, 0.035, 14.375], [4.123, 9.109, 11.61], [0.166, 2.249, 6.103], [3.303, 5.57, 6.545], [8.354, 8.161, 10.778], [5.41, 5.811, 7.936], [2.508, 6.942, 6.962], [4.796, 0.043, 11.285], [7.25, 0.321, 13.801], [7.674, 8.937, 9.549], [2.224, 7.022, 8.555], [3.272, 8.268, 6.47], [9.987, 6.098, 8.2], [8.67, 9.215, 6.761], [1.891, 0.118, 5.929], [7.069, 10.348, 10.035], [4.352, 3.371, 7.806], [7.284, 9.256, 12.945], [10.084, 5.055, 5.798], [0.534, 0.724, 6.632], [9.921, 4.494, 10.249], [1.067, 7.062, 6.251], [2.676, 9.32, 12.379], [6.317, 4.401, 12.52], [8.748, 9.251, 8.382], [8.274, 3.358, 5.389], [9.363, 3.619, 7.828], [5.638, 2.512, 8.395], [2.893, 1.581, 12.779], [6.193, 0.856, 10.954], [7.84, 6.569, 12.733], [10.334, 4.442, 11.796], [4.597, 10.316, 5.83], [0.81, 0.624, 8.262], [6.348, 6.304, 9.135], [2.617, 2.5, 11.524], [5.012, 4.908, 11.712], [2.168, 0.381, 9.152], [7.698, 5.417, 9.131], [3.926, 8.266, 10.229], [3.755, 3.763, 11.479], [0.723, 7.215, 18.303], [7.266, 9.392, 19.729], [8.7, 9.823, 17.254], [2.107, 0.843, 23.054], [2.188, 10.133, 19.297], [0.465, 3.22, 19.887], [3.856, 7.242, 23.486], [3.856, 10.049, 23.427], [7.354, 10.051, 23.434], [7.357, 1.992, 23.485], [3.856, 4.8, 23.432], [5.062, 7.342, 17.28], [7.436, 3.68, 19.885], [4.014, 8.86, 19.785], [9.096, 4.846, 21.478], [3.846, 8.687, 14.893], [9.105, 7.568, 21.67], [9.105, 0.846, 23.057], [5.604, 10.094, 21.473], [3.809, 1.422, 15.682], [0.822, 0.525, 18.147], [5.475, 0.016, 19.313], [0.373, 8.83, 19.706], [2.106, 6.094, 23.059], [5.886, 1.801, 18.477], [1.705, 3.541, 17.655], [9.095, 10.095, 21.472], [5.52, 10.047, 17.34], [7.354, 4.802, 23.44], [5.605, 4.846, 21.477], [5.607, 0.845, 23.058], [2.603, 6.392, 19.098], [5.709, 3.762, 18.857], [0.272, 5.632, 19.372], [3.856, 1.99, 23.484], [0.357, 3.431, 21.958], [10.484, 2.369, 18.109], [2.068, 4.469, 19.441], [2.104, 4.842, 21.476], [9.873, 1.971, 16.134], [3.858, 8.68, 21.956], [2.107, 2.316, 21.667], [5.606, 7.567, 21.673], [2.103, 10.091, 21.471], [8.267, 3.195, 15.847], [8.731, 5.135, 19.214], [0.354, 10.05, 23.424], [0.357, 7.242, 23.484], [8.956, 1.437, 19.016], [9.139, 7.047, 18.287], [0.357, 8.679, 21.954], [6.879, 5.561, 18.34], [7.356, 3.436, 21.961], [9.072, 10.068, 19.252], [7.358, 7.244, 23.487], [3.857, 3.431, 21.958], [2.391, 8.687, 17.773], [1.129, 7.898, 12.621], [0.358, 1.991, 23.483], [9.105, 6.096, 23.062], [5.608, 2.318, 21.672], [4.464, 4.738, 17.299], [6.097, 5.707, 16.485], [5.607, 6.095, 23.062], [9.106, 2.319, 21.67], [0.355, 4.8, 23.43], [4.916, 8.193, 12.664], [3.295, 0.251, 14.273], [3.902, 3.688, 19.816], [2.106, 7.565, 21.669], [2.433, 6.997, 13.909], [7.356, 8.685, 21.958], [1.702, 6.357, 16.623], [10.521, 8.296, 16.307], [1.992, 8.192, 15.826], [5.805, 10.406, 14.613], [2.491, 4.028, 14.547], [1.527, 10.044, 14.873], [2.698, 4.617, 16.355], [3.632, 0.853, 19.396], [8.722, 8.034, 16.809], [3.829, 7.56, 18.511], [6.9, 1.2, 12.365], [7.197, 1.822, 14.898], [7.741, 4.847, 14.765], [10.09, -0.028, 15.756], [2.338, 4.956, 13.008], [5.087, 6.482, 14.836], [5.712, 8.721, 15.892], [9.164, 3.999, 17.609], [6.536, 3.507, 16.764], [5.656, 1.399, 16.339]]}, "run_times": ["melt and quench of 2 cells with the learned potential PET-MAD, 64 runs (164 atoms): 4,152 to 5,146 s each on 4 vCPUs (AMD EPYC).", "r²SCAN relaxation, 127 runs (164 atoms): 97 to 1,127 s each on 16 vCPUs (AMD EPYC, Intel Xeon).", "HSE06 single point, 4 runs (164 atoms): 407 to 981 s each on 16 vCPUs (AMD EPYC, Intel Xeon)."]}